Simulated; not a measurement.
{"formula": "CaGeO3", "space_group": "Pnma", "property": "relaxed structure and ground state", "method": {"name": "vdW-DF-cx", "program": "VASP 6.6.1", "in_general": "The crystal is relaxed with density functional theory in VASP, a plane-wave PAW code, using vdW-DF-cx, a nonlocal van der Waals functional, with spin. DFT starts from a learned potential's guess (PET-MAD or PET-OMat) where that lies near the starting structure, and from the starting structure too where the guess goes far. A few collinear magnetic orders are tried wherever a moment survives, and the relaxation keeps the starting symmetry unless such an order lowers it. All this is at 0 K, for perfectly ordered crystals, without zero-point energy, spin–orbit coupling or a Hubbard U. VASP gives the energies, forces and stresses, and our own optimiser moves the atoms and the cell, with the stress corrected for the finite cutoff."}, "structure": {"cell": {"a": 5.309, "b": 7.466, "c": 5.27}, "sites": [["Ca", "4c", 0.04, 0.25, 0.4916], ["Ge", "4a", 0, 0, 0], ["O", "4c", 0.4856, 0.25, 0.5735], ["O", "8d", 0.2119, 0.5382, 0.7106]], "relaxed_in": "vdW-DF-cx", "starting_structure": "a calculated one from the Materials Project", "before_relaxation": {"space_group": "Pnma", "cell": {"a": 5.374, "b": 7.553, "c": 5.332}, "sites": [["Ca", "4c", 0.0399, 0.25, 0.4917], ["Ge", "4a", 0, 0, 0], ["O", "4c", 0.484, 0.25, 0.5737], ["O", "8d", 0.2121, 0.5384, 0.7104]]}}, "values": {"volume_Å3_per_atom": 10.44, "density_g_per_cm3": 5.11, "formation_energy_eV_per_atom": -2.419, "band_gap_eV": 2.34, "least_direct_gap_eV": 2.45, "magnetic_order": "none"}, "notes_on_the_results": {"notes": ["Relaxed CaGeO₃: space group Pnma, 20 atoms in the primitive cell, 10.44 Å³ per atom, 5.11 g/cm³", "Neighbours: Ca has 10 O (8 at 2.31 to 2.61 and 2 at 2.97 to 2.99 Å) [2 more O at 3.18 Å]. Ge has 6 O (4 at 1.91 and 2 at 1.92 Å) [GeO₆ octahedron]. O1 has 2 Ge at 1.91 Å (156° apart) and 4 Ca (2 at 2.31 to 2.41 and 2 at 2.97 to 2.99 Å). O2 has 2 Ge at 1.91 and 1.92 Å (155° apart) and 3 Ca (1 at 2.33, 1 at 2.54 and 1 at 2.61 Å). The shortest Ca–Ge distance is 3.07 Å, Ca–Ca 3.68 Å and Ge–Ge 3.73 Å.", "Formation energy: −2.419 eV per atom, from fcc Ca (space group Fm-3m), Ge (space group Fd-3m) and O₂ molecules.", "Magnetism: no moments survive from a start with parallel spins.", "Band gap (vdW-DF-cx): 2.34 eV, indirect, from the zone-boundary point k = (0.5, 0, 0.5) to Γ. The least direct gap is 2.45 eV, at Γ. Here k is in the reciprocal axes of the conventional cell."]}, "run_times": {"this_calculation": ["VASP, vdW-DF-cx single point, 2 runs (20 atoms): 59 s (24 k-points, spin-polarised, light settings) and 2.1 min (96 k-points) on 32 vCPUs (AMD EPYC).", "The learned potential PET-OMat, finite-difference Hessian to precondition DFT's relaxation (20 atoms): 13 s on 4 vCPUs (AMD EPYC).", "VASP, vdW-DF-cx relaxation (20 atoms, 24 k-points, 4 steps): 2.3 min on 32 vCPUs (Intel Xeon).", "VASP, vdW-DF-cx single point with band energies (20 atoms, 54 k-points, bands at 96 k-points): 4.4 min on 32 vCPUs (Intel Xeon).", "Together these used 5.3 vCPU-hours."]}}